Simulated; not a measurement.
{"formula": "CsLiReCl6", "space_group": "P312", "property": "electric field gradients and quadrupole couplings", "method": {"name": "r²SCAN+rVV10", "program": "dft", "known_error": "In our tests on 74 crystals, none a known magnet or with a U, 83 quadrupole couplings lay typically 10% from the measured ones, but small ones can be far off, and in four salts with nearly degenerate d orbitals Fe's Mössbauer splittings were mostly 1.6 to 3 times too large."}, "notes": ["The gradients are for atoms at rest. Vzz is the tensor's principal value of largest size. A coupling is the size of eQVzz/h, for the isotope's tabulated quadrupole moment Q (Stone, IAEA, INDC(NDS)-0833, 2021). The gradients are calculated with harder PAW data than usual, which can change the gradients at elements other than Re by about a tenth.", "Spin–orbit coupling is left out, which can move the gradients at and beside Re. In our tests it moved some heavy elements' by next to nothing, and Bi's in Bi₂Se₃ by over half.", "The gradients are those of the magnetic state, whose order, uneven filling of the orbitals or slight distortion can give a site a gradient or an asymmetry that the structure's symmetry forbids. Where it makes a site's atoms differ, the largest is given. An NQR line leaves out the hyperfine field of that order, which would split it.", "The remaining notes are on the crystal's structure and ground state.", "Without a U, the gap in r²SCAN+rVV10 of a compound with moments on an open d shell can be several times too narrow.", "With spin–orbit coupling a gap in r²SCAN+rVV10 is usually too narrow, so it needn't be nearer the real one than the gap without.", "The magnetic orders were compared without spin–orbit coupling, which is strong on Re, and can change which is lowest.", "r²SCAN+rVV10 can choose the wrong magnetic order, or give one to a crystal that really has none."], "structure": {"cell": {"a": 6.337, "c": 7.79}, "sites": [["Cs", "1a", 0, 0, 0], ["Li", "1d", "1/3", "2/3", 0.5], ["Re", "1f", "2/3", "1/3", 0.5], ["Cl", "6l", 0.3718, 0.0201, 0.6755]], "relaxed_in": "r²SCAN+rVV10", "starting_structure": "a calculated one from the Alexandria database"}, "values": {"sites": {"Cs": {"Vzz_1e21_V_per_m2": -8.78, "asymmetry": 0.0, "isotope": "133Cs", "quadrupole_coupling_size_MHz": 0.728, "highest_NQR_line_MHz": 0.156}, "Li": {"Vzz_1e21_V_per_m2": 0.013, "asymmetry": 0.04, "isotope": "7Li", "quadrupole_coupling_size_MHz": 0.012, "highest_NQR_line_MHz": 0.006}, "Re": {"Vzz_1e21_V_per_m2": -0.061, "asymmetry": 0.26, "Vzz_axis": "at 47° to its shortest bond (to Cl)", "isotope": "187Re", "quadrupole_coupling_size_MHz": 2.85, "highest_NQR_line_MHz": 0.845}, "Cl": {"Vzz_1e21_V_per_m2": 14.8, "asymmetry": 0.16, "isotope": "35Cl", "quadrupole_coupling_size_MHz": 29.3, "highest_NQR_line_MHz": 14.7}}}, "ground_state": {"method": "r²SCAN+rVV10", "program": "dft", "energy_above_hull_meV_per_atom": 45, "magnetic_order": "antiferromagnetic"}, "notes_on_the_results": {"notes": ["By Löwdin's projections, Re's d orbitals hold 5.27 electrons, and dxy + dx²−y² − (dxz + dyz)/2 − dz² is +0.01, with z along the axis of Vzz. These counts move charge from anions to cations, so they compare only between sites with like neighbours, and to about 0.03 electron. A positive imbalance makes Vzz more positive, but uneven p orbitals, which aren't counted, often outweigh it."]}, "run_times": {"this_property": ["r²SCAN+rVV10 single point with electric field gradients (18 atoms, 90 k-points, spin-polarised, 800 eV cutoff): 3.6 min on 16 vCPUs (Intel Xeon).", "r²SCAN+rVV10 single point (18 atoms, 90 k-points, spin-polarised): 50 s on 16 vCPUs (Intel Xeon).", "Together these used 71 vCPU-minutes."]}}